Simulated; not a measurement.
{"material": "monolayer WS₂ on Ca₂N", "family": "contacts to monolayer semiconductors", "design": {"channel": "WS2", "contact": "Ca2N", "face": null}, "system": "monolayer WS₂ on Ca₂N", "channel": "WS₂", "contact": "Ca₂N", "contact_structure": "rhombohedral", "contact_face": "(0001)", "method": "One unstrained sheet on a slab of the contact, relaxed in r²SCAN+rVV10 by our DFT code, with 0.1 eV of Gaussian smearing, from a structure that the learned potential PET-MAD had chosen and relaxed. The free sheet's HSE06 band edges, with spin–orbit shifts from r²SCAN in VASP, are placed by the electrostatic potential at the sheet's innermost atoms. The values are the cells' weighted mean.", "check_against_measurements": {"summary": "Against published spectra of 18 monolayers on clean conductors (such as those of Bruix et al.), hole barriers were 0.20 eV off (root mean square, and 0.64 at worst), and the change from one channel to another 0.13 eV off, while three monolayer transistors' electron barriers (Xing et al. and Liu et al.) were 0.16 to 0.63 eV under the calculated ones. The change from one contact to another is much less sure: in those spectra it was 0.23 eV off, no better than predicting no change (0.20), and in devices, mostly of thicker flakes that were calculated as one sheet, it was 0.34 eV off against 0.42, a gain that rests on one laboratory's series, with only 5 of 14 large calculated changes measured at half their size or more. One more measured contact gave no result, as its relaxation didn't settle. A later comparison, with one spectrum each of MoSSe, WSSe, PtTe₂, phosphorene, arsenene and PbI₂ (such as that of Sakano et al.), was worse: their hole barriers were 0.38 eV off (0.73 for phosphorene), and a change of channel 0.41 eV, against 0.73 for predicting none. Beyond those, only the dichalcogenides of Mo and W, PtSe₂, InSe and GaSe were compared. The other properties, the metallic compounds and most of the other contacts weren't.", "properties": {"electron barrier": {"bar": "missed, with an error of 0.23 eV in a change of contact in spectra, against 0.20 for predicting no change, though it met the bar in devices and, over all the spectra, for a change of channel", "least_change_taken_as_resolved": "0.45 eV"}, "hole barrier": {"bar": "missed, with an error of 0.23 eV in a change of contact in spectra, against 0.20 for predicting no change, though it met the bar in devices and, over all the spectra, for a change of channel", "least_change_taken_as_resolved": "0.45 eV"}}, "failed": {"a barrier's change between two contacts, against spectra": "an error in a change of 0.23 eV, against a bar of 0.40 and 0.20 for predicting no change, though it beat that against devices"}}, "limits": "This is an ideal, clean and static contact to an undoped sheet, unlike a metal that is evaporated straight onto one. The free sheet's edges are moved rigidly, which leaves out the contact's screening of the gap and the mixing of their states. Barriers read from transistors can be far lower. Only pure Fe, Co and Ni have spin, and no charge density wave is looked for. The sheet can shift one thin slab's work function by up to about 0.3 eV.", "caution": "Some of these results are doubtful; see the notes after them.", "definitions": "The electron barrier is the sheet's conduction edge less the Fermi level, and the hole barrier the Fermi level less its valence edge. The spacing is between the two facing planes of atoms. The work of separation parts the two without letting either relax.", "free_sheet": {"structure": "2H", "lattice_A": [3.17, 3.17], "ionisation_energy_eV": 5.89, "electron_affinity_eV": 3.823}, "values": {"electron_barrier_eV": 0.44, "hole_barrier_eV": 1.627, "work_function_of_slab_underside_eV": 3.568, "vacuum_level_change_on_adding_sheet_eV": 0.817, "rigid_work_of_separation_J_per_m2": 1.399, "spacing_between_outer_planes_A": 2.59}, "cells": [{"contact_thickness": "2 layers", "contact_strains": [0.0038, 0.0038], "area_A2": 78.3, "weight": 1, "values": {"electron_barrier_eV": 0.44, "hole_barrier_eV": 1.627, "work_function_of_slab_underside_eV": 3.568, "vacuum_level_change_on_adding_sheet_eV": 0.817, "rigid_work_of_separation_J_per_m2": 1.399, "spacing_between_outer_planes_A": 2.59}, "largest_force_eV_per_A": 0.03, "structure_from_learned_potential": {"cell_A": [[9.509, 0.0, 0.0], [-4.754, 8.235, 0.0], [0.0, 0.0, 28.477]], "symbols": ["W", "S", "S", "W", "S", "S", "W", "S", "S", "W", "S", "S", "W", "S", "S", "W", "S", "S", "W", "S", "S", "W", "S", "S", "W", "S", "S", "Ca", "Ca", "Ca", "Ca", "Ca", "Ca", "Ca", "N", "N", "N", "N", "N", "N", "N", "Ca", "Ca", "Ca", "Ca", "Ca", "Ca", "Ca", "Ca", "Ca", "Ca", "Ca", "Ca", "Ca", "Ca", "N", "N", "N", "N", "N", "N", "N", "Ca", "Ca", "Ca", "Ca", "Ca", "Ca", "Ca"], "positions_A": [[5.562, 4.479, 19.877], [5.562, 6.305, 21.449], [5.56, 6.305, 18.276], [3.98, 7.221, 19.878], [3.96, 9.047, 21.46], [3.962, 9.072, 18.329], [2.38, 9.974, 19.884], [2.382, 11.8, 21.458], [2.405, 11.821, 18.318], [8.732, 4.486, 19.903], [8.737, 6.32, 21.457], [8.754, 6.311, 18.316], [7.145, 7.216, 19.878], [7.15, 9.037, 21.461], [7.117, 9.046, 18.332], [5.554, 9.962, 19.91], [5.562, 11.8, 21.477], [5.567, 11.796, 18.382], [11.911, 4.474, 19.907], [11.909, 6.316, 21.457], [11.92, 6.286, 18.317], [10.328, 7.227, 19.88], [10.318, 9.049, 21.454], [10.314, 9.05, 18.283], [8.732, 9.951, 19.887], [8.743, 11.785, 21.459], [8.725, 11.768, 18.328], [0.033, -0.028, 15.722], [3.44, 1.201, 15.714], [0.677, 3.508, 15.621], [-2.053, 5.852, 15.75], [6.808, 2.297, 15.735], [4.068, 4.73, 15.726], [1.318, 7.058, 15.736], [2.724, 3.137, 14.48], [6.105, 4.29, 14.532], [3.391, 6.668, 14.51], [5.438, 0.771, 14.482], [-0.012, 5.473, 14.489], [-2.696, 7.828, 14.521], [-0.672, 1.932, 14.477], [1.377, 1.539, 13.221], [4.765, 2.742, 13.234], [2.042, 5.11, 13.224], [-0.683, 7.434, 13.237], [-1.384, 3.906, 13.231], [5.441, 6.262, 13.252], [7.473, 0.373, 13.231], [3.396, 6.666, 9.499], [-2.717, 7.843, 9.499], [-0.679, 1.961, 9.499], [6.113, 4.313, 9.499], [5.434, 0.784, 9.499], [2.717, 3.137, 9.499], [0.0, 5.49, 9.499], [1.358, 1.568, 8.196], [4.754, 2.745, 8.196], [2.038, 5.098, 8.196], [-0.679, 7.45, 8.196], [-1.358, 3.921, 8.196], [5.434, 6.274, 8.196], [7.471, 0.392, 8.196], [0.0, 0.0, 7.0], [3.396, 1.176, 7.0], [0.679, 3.529, 7.0], [-2.038, 5.882, 7.0], [6.792, 2.353, 7.0], [4.075, 4.706, 7.0], [1.358, 7.058, 7.0]]}, "structure_after_dft": {"cell_A": [[9.509, 0.0, 0.0], [-4.754, 8.235, 0.0], [0.0, 0.0, 28.477]], "symbols": ["W", "S", "S", "W", "S", "S", "W", "S", "S", "W", "S", "S", "W", "S", "S", "W", "S", "S", "W", "S", "S", "W", "S", "S", "W", "S", "S", "Ca", "Ca", "Ca", "Ca", "Ca", "Ca", "Ca", "N", "N", "N", "N", "N", "N", "N", "Ca", "Ca", "Ca", "Ca", "Ca", "Ca", "Ca", "Ca", "Ca", "Ca", "Ca", "Ca", "Ca", "Ca", "N", "N", "N", "N", "N", "N", "N", "Ca", "Ca", "Ca", "Ca", "Ca", "Ca", "Ca"], "positions_A": [[5.579, 4.541, 19.919], [5.573, 6.333, 21.516], [5.569, 6.334, 18.292], [4.019, 7.231, 19.921], [3.943, 9.09, 21.471], [3.96, 9.112, 18.382], [2.232, 9.924, 19.929], [2.397, 11.802, 21.473], [2.419, 11.84, 18.355], [8.779, 4.494, 19.95], [8.772, 6.365, 21.467], [8.777, 6.345, 18.361], [7.125, 7.23, 19.92], [7.182, 9.077, 21.48], [7.137, 9.082, 18.376], [5.569, 10.032, 19.96], [5.575, 11.83, 21.534], [5.582, 11.825, 18.418], [11.888, 4.486, 19.956], [11.901, 6.357, 21.477], [11.922, 6.319, 18.36], [10.348, 7.424, 19.927], [10.329, 9.072, 21.655], [10.32, 9.075, 18.132], [8.889, 9.883, 19.933], [8.76, 11.783, 21.471], [8.737, 11.782, 18.378], [0.037, 0.008, 15.768], [3.461, 1.22, 15.749], [0.69, 3.543, 15.652], [-2.031, 5.888, 15.785], [6.812, 2.333, 15.756], [4.086, 4.752, 15.77], [1.338, 7.1, 15.765], [2.74, 3.167, 14.554], [6.122, 4.326, 14.578], [3.408, 6.699, 14.572], [5.453, 0.804, 14.49], [0.006, 5.51, 14.553], [-2.683, 7.86, 14.579], [-0.66, 1.966, 14.546], [1.39, 1.567, 13.267], [4.777, 2.773, 13.264], [2.063, 5.141, 13.269], [-0.668, 7.467, 13.266], [-1.367, 3.941, 13.267], [5.454, 6.294, 13.292], [7.49, 0.404, 13.263], [3.396, 6.666, 9.491], [-2.717, 7.843, 9.491], [-0.679, 1.961, 9.491], [6.113, 4.313, 9.491], [5.434, 0.784, 9.491], [2.717, 3.137, 9.491], [0.0, 5.49, 9.491], [1.358, 1.568, 8.169], [4.754, 2.745, 8.169], [2.038, 5.098, 8.169], [-0.679, 7.45, 8.169], [-1.358, 3.921, 8.169], [5.434, 6.274, 8.169], [7.471, 0.392, 8.169], [0.0, 0.0, 6.999], [3.396, 1.176, 6.999], [0.679, 3.529, 6.999], [-2.038, 5.882, 6.999], [6.792, 2.353, 6.999], [4.075, 4.706, 6.999], [1.358, 7.058, 6.999]]}}], "notes_on_the_results": {"notes": ["the contact's top layer has distorted, by up to 0.10 Å, as in a charge density wave that fits this cell or by the sheet's pull, while the slab's bottom was held flat, so the barriers and the step in the vacuum level include any change that this makes in the contact", "the sheet is chemically bound, by over 1 J/m², so mixed states may lie in its gap, and the barriers only say where the free sheet's edges would lie"]}, "run_times": ["starting structure from the learned potential PET-MAD (69 atoms): 68 s on 16 vCPUs (AMD EPYC).", "r²SCAN+rVV10 relaxation in our DFT code (69 atoms): 660 s on 16 vCPUs (AMD EPYC).", "r²SCAN+rVV10 single point in our DFT code (69 atoms): 269 s on 60 vCPUs (AMD EPYC).", "r²SCAN+rVV10 single points on the whole and its two parts in our DFT code (69 atoms): 139 s on 16 vCPUs (AMD EPYC)."]}